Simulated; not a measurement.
{"formula": "Al2W3O12", "space_group": "Pbcn", "property": "relaxed structure and ground state", "method": {"name": "B3LYP", "program": "dft", "in_general": "The crystal is relaxed with density functional theory in a plane-wave PAW code, using B3LYP, a hybrid functional that was fitted to molecules, with a fifth of exact exchange, with spin. DFT starts from a learned potential's guess (PET-MAD or PET-OMat) where that lies near the starting structure, and from the starting structure too where the guess goes far. A few collinear magnetic orders are tried wherever a moment survives, and the relaxation keeps the starting symmetry unless such an order lowers it. All this is at 0 K, for perfectly ordered crystals, without zero-point energy, spin–orbit coupling, a Hubbard U or long-range dispersion forces. Here r²SCAN relaxes each crystal first and searches its magnetic orders. B3LYP then relaxes it again on a coarser k-mesh, and its energy is corrected to the usual mesh by the change that r²SCAN shows between the two. In HSE06, where we tested it, that leaves an error of about 2 meV per atom in an insulator, and up to 20 in a metal. Where both functionals give a crystal no moments and a gap of over 0.15 eV, and r²SCAN shows that the coarser mesh displaces its structure, that is corrected in the same way."}, "structure": {"cell": {"a": 12.827, "b": 9.153, "c": 9.228}, "sites": [["Al", "8d", 0.1179, 0.2502, 0.0318], ["W", "4c", 0, 0.5275, 0.25], ["W", "8d", 0.1443, 0.1083, 0.3865], ["O", "8d", 0.0235, 0.1858, 0.4384], ["O", "8d", 0.0704, 0.3608, 0.8724], ["O", "8d", 0.0893, 0.4145, 0.1545], ["O", "8d", 0.1397, 0.0834, 0.9145], ["O", "8d", 0.1618, 0.1442, 0.1986], ["O", "8d", 0.2458, 0.1864, 0.4922]], "relaxed_in": "B3LYP", "starting_structure": "a calculated one from the Materials Project", "before_relaxation": {"space_group": "Pbcn", "cell": {"a": 12.608, "b": 9.087, "c": 9.165}, "sites": [["Al", "8d", 0.1197, 0.2502, 0.035], ["W", "4c", 0, 0.524, 0.25], ["W", "8d", 0.1449, 0.1025, 0.3806], ["O", "8d", 0.02, 0.1808, 0.4262], ["O", "8d", 0.0644, 0.365, 0.8827], ["O", "8d", 0.0966, 0.4091, 0.1653], ["O", "8d", 0.14, 0.0914, 0.9075], ["O", "8d", 0.1708, 0.1366, 0.1924], ["O", "8d", 0.2445, 0.1818, 0.4933]]}}, "values": {"volume_Å3_per_atom": 15.93, "density_g_per_cm3": 4.89, "formation_energy_eV_per_atom": -2.689, "band_gap_eV": 6.36, "least_direct_gap_eV": 6.4, "magnetic_order": "none"}, "notes_on_the_results": {"notes": ["Relaxed Al₂W₃O₁₂: space group Pbcn, 68 atoms in the primitive cell, 15.93 Å³ per atom, 4.89 g/cm³", "Neighbours: Al has 6 O at 1.88 to 1.93 Å [AlO₆ octahedron]. W1 and W2 have 4 O at 1.77 to 1.78 Å [WO₄ tetrahedron]. O1, O2, O3, O4, O5 and O6 have 1 W at 1.77 to 1.78 Å and 1 Al at 1.88 to 1.93 Å (W–O–Al 148 to 170°). The shortest Al–W distance is 3.54 Å.", "Formation energy: −2.689 eV per atom, from fcc Al (space group Fm-3m), bcc W (space group Im-3m) and O₂ molecules.", "Magnetism: no moments.", "r²SCAN had relaxed the crystal to 15.41 Å³ per atom.", "Band gap (B3LYP): 6.36 eV, indirect, from Γ to a point near k = (0, 0.42, 0). At their nearest, the two edges' k-points lie 0.29 Å⁻¹ apart. The least direct gap is 6.40 eV, at Γ. On this structure r²SCAN's gap is 4.96 eV, and its least direct gap is 4.99 eV. Here k is in the reciprocal axes of the conventional cell."]}, "run_times": {"this_calculation": ["The learned potential PET-MAD, first guess at the structure, which DFT may not use (68 atoms): 32 s on 4 vCPUs (AMD EPYC).", "r²SCAN single point, 3 runs (68 atoms): from 16 s (8 k-points, spin-polarised) to 21 s (36 k-points) on 16 vCPUs (AMD EPYC), summing to 56 s.", "r²SCAN single point (68 atoms, 4 k-points): 18 s on 4 vCPUs (AMD EPYC).", "r²SCAN relaxation (68 atoms, 8 k-points, 5 steps): 22 s on 16 vCPUs (AMD EPYC).", "B3LYP relaxation (68 atoms, 4 k-points, 6 steps): 67 s on 32 vCPUs (AMD EPYC).", "r²SCAN single point with band energies, 3 runs (68 atoms, 8 k-points): from 14 s (bands at 7 k-points) to 45 s (bands at 48 k-points) on 16 vCPUs (AMD EPYC), summing to 77 s.", "B3LYP single point with band energies (68 atoms, 4 k-points, bands at 1 k-point): 43 s on 32 vCPUs (Intel Xeon).", "Together these used 1.7 vCPU-hours."]}}